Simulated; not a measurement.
{"formula": "C10H4CuN5O2", "space_group": "P-1", "property": "refractive index and optical absorption", "method": {"name": "r²SCAN+rVV10 by independent particles, moved to HSE06's gap, without excitons, local fields, phonons or spin–orbit coupling", "program": "dft", "known_error": "In our tests on 54 crystals with direct gaps over 1.2 eV, it missed the refractive index measured below the gap by 3% on average, while Abbe numbers were about a quarter too high, and absorption near the edge was often only half the measured."}, "notes": ["Local fields would lower the index and the absorption most for light polarised perpendicular to its chains.", "The onsets share the error of HSE06's gap. In our tests on 80 compounds of Cu or Ag, HSE06 missed the measured gap by 0.35 eV on average, and was usually too narrow.", "Coordinates of k are in the reciprocal axes of the conventional cell.", "The remaining notes are on the crystal's structure and ground state.", "r²SCAN+rVV10 puts Cu's and Ag's filled d levels too high, so such a compound's gap is typically 0.6 to 1.1 eV too narrow, and can close."], "structure": {"cell": {"a": 7.241, "b": 8.039, "c": 8.977, "alpha": 86.83, "beta": 74.94, "gamma": 90.03}, "sites": [["Cu", "2i", 0.1663, 0.1861, 0.1487], ["C", "2i", 0.1428, 0.3293, 0.5976], ["C", "2i", 0.2115, 0.8145, 0.596], ["C", "2i", 0.2369, 0.1625, 0.8066], ["C", "2i", 0.2689, 0.5571, 0.051], ["C", "2i", 0.2814, 0.2294, 0.6554], ["C", "2i", 0.2911, 0.7319, 0.0071], ["C", "2i", 0.3397, 0.9474, 0.3489], ["C", "2i", 0.3687, 0.8344, 0.4652], ["C", "2i", 0.4278, 0.3593, 0.4157], ["C", "2i", 0.4553, 0.2404, 0.5438], ["O", "2i", 0.0271, 0.6527, 0.3409], ["O", "2i", 0.4493, 0.5893, 0.6968], ["N", "2i", 0.0757, 0.8124, 0.699], ["N", "2i", 0.194, 0.1191, 0.9371], ["N", "2i", 0.239, 0.4026, 0.4553], ["N", "2i", 0.2476, 0.418, 0.0906], ["N", "2i", 0.3085, 0.0442, 0.2578], ["H", "2i", 0.1755, 0.4871, 0.3951], ["H", "2i", 0.2119, 0.8016, 0.1034], ["H", "2i", 0.2348, 0.7591, 0.9071], ["H", "2i", 0.4423, 0.7677, -0.0233]], "relaxed_in": "r²SCAN+rVV10", "starting_structure": "a measured one from the Crystallography Open Database"}, "values": {"refractive_index_at_long_wavelengths": 2.03, "electronic_permittivity": 4.21, "refractive_index_at_589_nm": 2.57, "refractive_index_at_589_nm_by_polarisation": {"at 36° from b": 1.65, "at 37° from c": 2.49, "at 37° from a": 3.57}, "birefringence_at_long_wavelengths": 0.784, "birefringence_at_589_nm": 1.922, "abbe_number": null, "onset_of_direct_absorption_at_1_per_μm_eV": 1.93, "onset_above_band_gap_eV": 0.06, "onset_of_direct_absorption_at_10_per_μm_eV": 2.19, "direct_absorption_at_589_nm_per_μm": 5.6, "efficiency_of_an_ideal_solar_cell_0.5_μm_thick_by_direct_absorption_percent": 23.2}, "ground_state": {"method": "r²SCAN+rVV10", "program": "dft", "energy_above_hull_meV_per_atom": 298, "magnetic_order": "none"}, "notes_on_the_results": {"notes": ["Every transition is moved up by 0.87 eV, which makes the least direct gap 1.92 eV, as in HSE06. The band gap in HSE06 is 1.87 eV, and without phonons nothing is absorbed between the two.", "The transition across r²SCAN+rVV10's least direct gap, at the zone-boundary point k = (0, 0.5, 0.5), is forbidden or nearly so: its Kane energy 2|p|²/m is under 0.01 eV. The first transition at that point whose mean Kane energy is 1 eV or more lies 2.71 eV higher.", "Some polarisation reaches 1 per μm at 1.92 eV, and at 2.45 eV all of them do, a spread of 0.52 eV. The first polarisation lies at 37° from a and the last at 33° from b, 86° apart.", "Up to 9 eV, the mean ε₂, smoothed, has peaks of 3.7 at 2.4 eV, 4.4 at 4.8 eV, 3.3 at 5.6 eV and 2.5 at 8.6 eV.", "Light of 589 nm lies above the direct gap, so the index there is the real part of a complex one, which we haven't tested and which can change fast with the wavelength. The mean index doesn't rise from 656 nm to 486, where it is 2.38 and 1.98, so it has no Abbe number.", "The mean indices, the absorption, its onsets and the efficiency are from n and k averaged over the three principal polarisations, whose permittivities are the eigenvalues of the complex tensor. The electronic permittivity is the mean of those eigenvalues in the static limit, and so needn't be the mean index squared. At 589 nm the three polarisations have indices of 1.65, 2.50 and 3.56, and coefficients 4πk/λ of 0.39, 0.87 and 16 per μm. The onsets that are given for single polarisations are for linear ones, which needn't be these. Where the polarisations differ much, a real film or powder can be far from their mean, depending on its grains' size and orientation.", "Sunlight (AM1.5G) offers 17.6 mA/cm² above the band gap of 1.87 eV, of which a film 500 nm thick on a mirror, with no reflection at its front, absorbs 16.0. With only the radiative loss of a perfect absorber with that gap, a film's efficiency would be 23.2%.", "The remaining notes are on the crystal's structure and ground state.", "Its volume ends 6% smaller than in the measured structure from which it began. The calculation leaves out thermal and zero-point expansion."]}, "run_times": {"this_property": ["HSE06 single point with band energies (44 atoms, 36 k-points, bands at 6 k-points): 57 s on 32 vCPUs (AMD EPYC).", "r²SCAN+rVV10 single point with independent-particle optics, 2 runs (44 atoms, 36 k-points): 34 s (1 k-point for the optics, 54 empty bands) and 6.2 min (116 empty bands) on 16 vCPUs (AMD EPYC).", "Together these used 2.3 vCPU-hours."]}}